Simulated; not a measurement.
{"formula": "Mg3(PO4)2", "space_group": "P2_1/c", "property": "relaxed structure and ground state", "method": {"name": "SCAN", "program": "VASP 6.6.1", "in_general": "The crystal is relaxed with density functional theory in VASP, a plane-wave PAW code, using SCAN, a meta-GGA functional, with spin. DFT starts from a learned potential's guess (PET-MAD or PET-OMat) where that lies near the starting structure, and from the starting structure too where the guess goes far. A few collinear magnetic orders are tried wherever a moment survives, and the relaxation keeps the starting symmetry unless such an order lowers it. All this is at 0 K, for perfectly ordered crystals, without zero-point energy, spin–orbit coupling, a Hubbard U or long-range dispersion forces. VASP gives the energies, forces and stresses, and our own optimiser moves the atoms and the cell, with the stress corrected for the finite cutoff."}, "values": {"volume_Å3_per_atom": 12.03, "density_g_per_cm3": 2.79, "formation_energy_eV_per_atom": -2.901, "band_gap_eV": 5.9, "least_direct_gap_eV": 5.93, "magnetic_order": "none"}, "structure": {"cell": {"a": 5.067, "b": 8.166, "c": 8.81, "beta": 120.88}, "sites": [["Mg", "2a", 0, 0, 0], ["Mg", "4e", 0.011, 0.1435, 0.6077], ["P", "4e", 0.3369, 0.6953, 0.3008], ["O", "4e", 0.1825, 0.6349, 0.739], ["O", "4e", 0.193, 0.5749, 0.1447], ["O", "4e", 0.2599, 0.6449, 0.4415], ["O", "4e", 0.3165, 0.199, 0.1234]], "relaxed_in": "SCAN", "starting_structure": "a measured one from the Crystallography Open Database", "before_relaxation": {"space_group": "P2_1/c", "cell": {"a": 5.071, "b": 8.282, "c": 8.832, "beta": 120.93}, "sites": [["Mg", "2a", 0, 0, 0], ["Mg", "4e", 0.0175, 0.1432, 0.6095], ["P", "4e", 0.3359, 0.6946, 0.3004], ["O", "4e", 0.1878, 0.6371, 0.7408], ["O", "4e", 0.1914, 0.5759, 0.1455], ["O", "4e", 0.2599, 0.6446, 0.4411], ["O", "4e", 0.3226, 0.1995, 0.1262]]}}, "measured": ["Measured at 296 K: a = 5.071 Å, b = 8.282 Å, c = 8.832 Å and β = 120.93° (Hong et al., Acta Crystallographica C, 2010; COD 2017953). The relaxed volume is 1.7% smaller. In the measured cell, the relaxed fractional coordinates put every atom within 0.03 Å of its measured place."], "notes_on_the_results": {"notes": ["Relaxed Mg₃(PO₄)₂: space group P2_1/c, 26 atoms in the primitive cell, 12.03 Å³ per atom, 2.79 g/cm³", "Neighbours: Mg1 has 6 O (2 at 2.02, 2 at 2.12 and 2 at 2.15 Å) [MgO₆ octahedron, angles 81 to 99°]. Mg2 has 5 O at 1.96 to 2.11 Å. P has 4 O (2 at 1.53, 1 at 1.54 and 1 at 1.55 Å). O1, O2, O3 and O4 have 1 P at 1.53 to 1.55 Å and 2 Mg at 1.96 to 2.15 Å. The shortest Mg–Mg distance is 2.98 Å.", "Formation energy: −2.901 eV per atom, from hcp Mg (space group P6_3/mmc), black P (space group Cmce; measured enthalpies usually start from red P or else from white P, which lies higher) and O₂ molecules.", "Magnetism: no moments survive from a start with parallel spins.", "Band gap (SCAN): 5.90 eV, indirect, from a point near k = (0, 0, 0.33) to Γ. At their nearest, the two edges' k-points lie 0.28 Å⁻¹ apart. The least direct gap is 5.93 eV, at Γ. Here k is in the reciprocal axes of the conventional cell."]}, "run_times": {"this_calculation": ["VASP, SCAN single point (26 atoms, 16 k-points, spin-polarised, light settings): 8.6 min on 4 vCPUs (AMD EPYC).", "VASP, SCAN single point (26 atoms, 72 k-points): 3.4 min on 16 vCPUs (AMD EPYC).", "The learned potential PET-OMat, finite-difference Hessian to precondition DFT's relaxation (26 atoms): 24 s on 4 vCPUs (AMD EPYC).", "VASP, SCAN relaxation (26 atoms, 16 k-points, 5 steps): 5.7 min on 16 vCPUs (AMD EPYC).", "VASP, SCAN single point with band energies (26 atoms, 36 k-points, bands at 133 k-points): 14 min on 16 vCPUs (AMD EPYC).", "Together these used 6.7 vCPU-hours."]}}